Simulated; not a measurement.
{"step": "Ir(EtCp)(cod)* → Ir(EtCp)* + cod*", "covered_by": "(EtCp)*, 1 in the cell, or 0.6 a nm²", "abbreviations": {"EtCp": "ethylcyclopentadienyl, C7H9", "cod": "1,5-cyclooctadiene, C8H12"}, "face": "Ir(111)", "about": "Part of a network of reactions for the thermal atomic layer deposition of Ir on itself. The slab was cut from the crystal at rev-vdW-DF2's lattice (a = 3.859 Å), and is 11.1 Å thick, with its lowest 67% of atoms held. In rev-vdW-DF2's tests of this slab with Cl, CO and an adatom, a finer k-mesh than the energies' moved an energy of adsorption by up to 0.02 eV (1.0%), a wider cell (where the site was the same) by 0.05 eV (2.3%), and more held layers by 0.06 eV (2.9%), where the percentages are of those energies' mean size.", "method": "Plane-wave PAW DFT in our DFT code. rev-vdW-DF2 made the structures and vibrations, from starts that learned potentials proposed, and r²SCAN+rVV10, optB88-vdW and RPBE are single points on those structures. optB88-vdW is close kin to rev-vdW-DF2, so their agreement shows little. RPBE has no dispersion, so it binds large fragments too weakly, to the slab and to each other. A star marks what is adsorbed. Energies are electronic, with no zero-point energy unless they say so. PET-MAD ran with D3 dispersion. The slab is Ir150, with its lowest 100 atoms held, in a cell of 1.61 nm² by 32.5 Å, with a dipole correction. Its k-mesh is 2×2 shifted for structures and 3×3 shifted for energies, which are extrapolated from a Gaussian smearing of 0.2 eV. Each energy had a search for lower electronic states. rev-vdW-DF2's also tested for a magnet, and the other methods have spin only where it found one. In a bond or a structure the slab's atoms are marked (s) and the layer's (l), and z is from the slab's highest atom under the layer alone. Atoms count as bonded within 1.22 times the sum of their covalent radii plus 0.1 Å, and hollows of different stacking aren't told apart. Wavenumbers are with the slab held still, so by the reduced mass the stretch of a bond to one of its atoms is too low, by up to about half where that atom is much the lighter. The layer is held still too, so the stretch of a heavy atom's bond to one of its light atoms can be several times too low. The layer's copies are spectators, and whatever the equation names is added to them. Every structure has that same count, which stay whole on the slab but are arranged anew, and its energy is taken against the layer alone, as its own search arranged it, which needn't be the lowest way. What is added can squeeze the spectators into the rest of a small cell, which can cost more than on a wide face at this coverage. Only a metal atom that is added, bare or in a complex, may bond to spectators, and not if one of its ligands is their like. Any other bond to one counts as another species, and so as another step. Whether such a layer would form, or last at a process's temperature, isn't tested here. Each reactant and product is at its lowest found, in a cell of its own with the whole layer. But Ir(EtCp)(cod)* was sought by landing the free molecule, so a lower form may lie behind a barrier. A path may pass through such a form, and the values still count from the given one.", "the_layer_alone_in_rev-vdW-DF2": {"copies_by_their_bonds": {"C to 1 Ir (×5)": 1}}, "search": "The learned potential PET-MAD began 32 scans, tried tops in 80 further arrangements of the spectators, and refined the lowest. DFT tried 3 of its lowest paths, and a lower one may exist. Moves between sites, of the spectators too, are taken to be faster than the step.", "known_errors": ["Against 15 barriers of small molecules on Ru, Rh, Ir and NiAl, derived from measurements (three are those of functionals that match molecular beams, one of them RPBE), the mean absolute error was 0.41 eV (46% of the mean size) in rev-vdW-DF2, 0.50 (55%) in r²SCAN+rVV10, 0.35 (39%) in optB88-vdW and 0.16 (18%) in RPBE. On average rev-vdW-DF2 put the 7 from the gas 0.56 eV (77%) too low, the 5 splittings on the surface 0.29 eV (31%) too low and the 3 recombinations 0.28 eV (22%) too high. In rev-vdW-DF2, 29 differences between them of over 0.2 eV (0.87 on average) were 58% off, and 86% had the right sign. So rev-vdW-DF2 missed our pass mark (0.2 eV and 25%, with differences under 50% off and 85% right in sign). RPBE met it. Trends between faces are barely tested. No measured case had a halogen, a precursor or a large ligand, or was on Mo or a silicide.", "In all 26 whole reactions that were checked against tabulated enthalpies (of metal halides, carbonyls and RuO₄), all four methods put the way from the gaseous precursor to the film too far uphill, by a mean 1.6 to 1.9 eV a molecule (47% to 57% of the mean size). Their spread doesn't show this error, and how it's shared among the steps is unknown.", "That check is of clean faces. Among spectators only two values were checked, water's binding among O on Ru and CO's barrier to burning among O on Rh (with 0.44 of a layer, against the measured 0.5), and the mean absolute error was 0.18 eV (20% of the mean size) in rev-vdW-DF2, 0.33 (37%) in r²SCAN+rVV10, 0.18 (21%) in optB88-vdW and 0.27 (30%) in RPBE. These are too few for a pass.", "A lower arrangement may exist. A fragment that is no step's reactant has seldom had such a start.", "Of 161 random states and tops on covered faces, a search twice as long from another seed found one lower by over 0.1 eV for 29 (18%), by 1.12 eV at most, and only a higher one for 25. It found one for 1 of the 2 that had none.", "In 14 random cases with no spin in the narrower cells, VASP's r²SCAN+rVV10 gave the saddles' heights over their two ends within 0.008 eV of this program's on average (1.0% of their mean size), and 0.04 eV at worst."], "outcome": "The top is a saddle that was converged on DFT's forces, with a negative curvature along its mode. DFT relaxations from its two sides gave the structures before and after it. Those could stop at 0.05 eV/Å, so either may be a shelf and no true minimum. It's the highest point of a path of several stages, not all of which DFT followed. The reactants are still whole on both sides of this saddle, so it only changes how they're bound. A further search went on from there towards the products, and its top lies 1.48 eV lower in rev-vdW-DF2.", "top_above_the_reactants_eV": {"covered": {"rev-vdW-DF2": 1.93, "r²SCAN+rVV10": 2.01, "optB88-vdW": 1.87, "RPBE": 1.77, "range": "0.24 eV, 13% of their mean size (0.14 eV without RPBE)"}, "clean": {"r²SCAN+rVV10": 1.6, "optB88-vdW": 1.7, "RPBE": 2.43}}, "top_above_the_free_molecule_eV": {"covered": {"rev-vdW-DF2": 0.68, "r²SCAN+rVV10": 0.44, "optB88-vdW": 0.38, "RPBE": 2.47, "range": "2.09 eV, 211% of their mean size (0.30 eV without RPBE)", "signs": "agree"}, "clean": {"r²SCAN+rVV10": -0.06, "optB88-vdW": 0.24, "RPBE": 2.68}}, "rise_of_the_top_from_the_clean_face_eV": {"r²SCAN+rVV10": 0.49, "optB88-vdW": 0.14, "RPBE": -0.21, "signs": "differ, but only by RPBE's"}, "rates": {"about": "By transition-state theory, at kT/h over the highest in free energy of the top and the two sides, with no tunnelling, diffusion or count of equivalent paths. Where two fragments meet, a constant is per site, and is to be multiplied by both coverages. The adsorbate's atoms vibrate harmonically on a rigid slab, with imaginary modes and those under 50 cm⁻¹ raised to that, which understates the entropy of what is loosely bound. They leave out the layer's own vibrations and the entropy of its arrangements. The products apart have no energy here, so no rise to them is counted.", "°C": [200, 300, 400], "forward": {"rev-vdW-DF2_zero_point_change_to_the_top_eV": -0.1, "rev-vdW-DF2_prefactor_over_the_top_at_300_°C_per_s": "2.4e+13", "log10_rate_constant_per_s": {"rev-vdW-DF2": [-6.1, -2.6, -0.2], "r²SCAN+rVV10": [-7.1, -3.4, -0.9], "optB88-vdW": [-5.5, -2.2, 0.2], "RPBE": [-4.5, -1.3, 0.9], "range": [2.6, 2.1, 1.8], "range_without_RPBE": [1.6, 1.2, 1.1]}}, "from_the_gas": {"about": "Of an ideal gas that is trapped at every collision, and then either leaves or takes this step, on 15 sites a nm². It assumes a free way to where the path begins, which may be a ready hole in the layer, so the real chance may be orders of magnitude lower.", "collisions_per_site_and_s_at_10_Pa": [4100.0, 3700.0, 3400.0], "log10_chance_per_collision_if_the_way_in_is_free": {"rev-vdW-DF2": [-10.9, -9.7, -8.8], "r²SCAN+rVV10": [-8.3, -7.5, -7.0], "optB88-vdW": [-7.7, -7.0, -6.5], "RPBE": [-29.9, -25.4, -22.2], "range": [22.2, 18.4, 15.7], "range_without_RPBE": [3.2, 2.7, 2.3]}}}, "in_rev-vdW-DF2": {"apart": {"Ir(EtCp)(cod)*": "no bond to the slab"}, "along_the_path": {"before": {"eV_against_the_top_on_the_structures_mesh": -1.9, "parting_Ir1–C18_Å": 2.11, "bonded": "no bond to the slab"}, "top": {"eV_against_the_top_on_the_structures_mesh": 0.0, "parting_Ir1–C18_Å": 2.09, "bonded": "no bond to the slab"}, "after": {"eV_against_the_top_on_the_structures_mesh": -1.74, "parting_Ir1–C18_Å": 2.14, "bonded": "Ir to 3 Ir; H to 1 Ir"}}, "at_the_top": {"bonds_to_the_slab_Å": "none, and the nearest contact is 1.99 Å", "own_bonds_Å": {"C2–C6": 1.53, "Ir1–C9": 2.26, "C6–C9": 1.5, "Ir1–C10": 2.17, "C9–C10": 1.46, "Ir1–C12": 2.24, "C10–C12": 1.44, "Ir1–C14": 2.16, "C12–C14": 1.42, "Ir1–C16": 2.19, "C9–C16": 1.42, "C14–C16": 1.47, "Ir1–C18": 2.09, "C18–H19": 1.16, "Ir1–C20": 2.09, "C18–C20": 1.45, "C20–H21": 1.15, "C20–C22": 1.51, "C22–C25": 1.55, "C25–C28": 1.5, "C28–C30": 1.35, "C30–C32": 1.51, "C18–C35": 1.52, "C32–C35": 1.54}, "bader_charge_e": 0.22, "bader_charges_e": {"Ir1": 0.44, "C2": 0.03, "C6": 0.06, "C9": -0.05, "C10": -0.1, "C12": -0.07, "C14": -0.09, "C16": -0.1, "C18": -0.2, "C20": -0.19, "C22": 0.06, "C25": 0.05, "C28": -0.03, "C30": -0.04, "C32": 0.05, "C35": 0.06}, "work_function_eV": {"the_layer_alone": 4.85, "with_it": 4.03}, "wavenumbers_cm-1": "131i 22 28 34 46 58 69 71 81 93 105 133 152 187 204 213 252 270 293 301 325 353 372 420 423 469 470 514 548 558 620 628 663 708 732 746 757 765 779 800 804 832 846 863 869 882 888 895 949 952 965 970 980 990 1027 1038 1052 1052 1054 1060 1083 1147 1168 1175 1177 1197 1202 1210 1247 1250 1285 1291 1297 1310 1333 1334 1352 1354 1361 1370 1385 1407 1412 1416 1426 1433 1442 1459 1467 1623 2243 2292 2822 2896 2897 2919 2920 2924 2926 2941 2945 2962 2989 2996 3005 3025 3048 3069 3125 3140 3153", "to_the_nearest_spectators_Å": ["H23–H(l) 2.44"]}}, "notes": ["Ir(EtCp)(cod)* is bound differently on the clean face (C to 1 Ir), so the two faces' values are of unlike states.", "On the clean face, the reactants are still whole on both sides of the saddle, so it only changes how they're bound. ", "In RPBE the reactant lies above the free molecule at this structure, so barriers and rates from that state mean little there."], "run_times": ["a search for a fragment's layers with the learned potential PET-MAD (262 atoms): 4,219 s on 16 vCPUs (AMD EPYC).", "anneals by molecular dynamics, and relaxations with a learned potential, and not DFT (166 atoms): 133 s on one shared H100.", "relaxations with a learned potential, and not DFT (166 atoms): 2 s on one shared H100.", "rev-vdW-DF2 relaxation of a slab in our DFT code, 5 runs (166 atoms): 238 to 599 s each on 16 vCPUs (AMD EPYC).", "a run of our DFT code that needed more memory (166 atoms): 237 s on 16 vCPUs (AMD EPYC).", "rev-vdW-DF2 single point on a slab in our DFT code, with a search for lower electronic states, 2 runs (166 to 203 atoms): 784 to 2,313 s each on 32 vCPUs (AMD EPYC, Intel Xeon).", "a search for a fragment's poses with the learned potential PET-MAD (187 atoms): 888 s on 16 vCPUs (AMD EPYC).", "a search for a step's saddles with the learned potential PET-MAD, 3 runs (187 to 203 atoms): 5,330 to 7,473 s each on 16 vCPUs (AMD EPYC, Intel Xeon).", "a search for a fragment's poses among spectators with the learned potential PET-MAD (203 atoms): 950 s on 16 vCPUs (AMD EPYC).", "rev-vdW-DF2 search for a saddle and its ends in our DFT code, with the learned potential PET-MAD choosing the steps, 2 runs (203 atoms): 12,730 to 16,091 s each on 16 vCPUs (AMD EPYC, Intel Xeon).", "r²SCAN+rVV10 single point on a slab in our DFT code, with a search for lower electronic states (166 atoms): 879 s on 16 vCPUs (AMD EPYC).", "optB88-vdW single point on a slab in our DFT code, with a search for lower electronic states (166 atoms): 246 s on 16 vCPUs (AMD EPYC).", "RPBE single point on a slab in our DFT code, with a search for lower electronic states (166 atoms): 209 s on 16 vCPUs (AMD EPYC).", "rev-vdW-DF2 single point on a slab in our DFT code, with a search for lower electronic states (166 atoms): 143 s on 16 vCPUs (Intel Xeon).", "r²SCAN+rVV10 single point on a slab in our DFT code, with a search for lower electronic states (203 atoms): 857 s on 32 vCPUs (Intel Xeon).", "optB88-vdW single point on a slab in our DFT code, with a search for lower electronic states (203 atoms): 579 s on 32 vCPUs (Intel Xeon).", "RPBE single point on a slab in our DFT code, with a search for lower electronic states (203 atoms): 125 s on 32 vCPUs (AMD EPYC).", "rev-vdW-DF2 force constants of an adsorbate by finite differences in our DFT code, 7 runs (203 atoms): 2,032 to 7,357 s each on 16 vCPUs (AMD EPYC, Intel Xeon)."]}